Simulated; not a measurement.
{"formula": "C14H10O2", "space_group": "P-1", "property": "relaxed structure and formation energy", "method": {"name": "r²SCAN+rVV10", "program": "dft", "known_error": "On molecular and organic crystals with hydrogen in our tests, none with a Hubbard U, it put 14 formation energies 0.1 eV per atom below their measured enthalpies, and made volumes 5% too small, on average. Its competing phases and elements may have used any of our builds. Put on one zero, their energies agreed within 0.13 meV per atom in nine of ten, but about one magnetic run in fifty ended in another state."}, "notes": ["The hull is built from a list of measured and predicted phases of these elements, in the same method. Most of those were relaxed by a learned potential and then loosely by DFT, which in a few left the potential's cell as it was.", "The formation energy leaves out zero-point energy, which matters with so much hydrogen.", "The cohesive energy is relative to free atoms, and not to free molecules.", "An organic compound can lie far above the hull and still keep, since its bonds change only over high barriers.", "The groups are judged by their atoms' distances, and leave out bonds to metals.", "A label such as C1 counts that element's sites, in the structure's order.", "The formation energy is relative to graphite, H₂ molecules and O₂ molecules.", "Our list of phases has no other structure of this formula, so none was compared.", "In a crystal of molecules, the gap in r²SCAN+rVV10 was typically 35 to 45% narrower than by G₀W₀ in our tests."], "values": {"formation_energy_eV_per_atom": -0.134, "energy_above_hull_meV_per_atom": 187, "cohesive_energy_eV_per_atom": 5.4, "band_gap_eV": 2.64, "gap_is_direct": true, "least_direct_gap_eV": 2.64, "density_g_per_cm3": 1.45, "volume_Å3_per_atom": 9.25, "magnetic_order": "none", "covalent_groups_of_non_metals_per_formula_unit": {"C14H10O2": 1}, "dimensions_of_bonding": 0, "is_polar": false, "nearest_neighbours_Å": {"C–H": 1.08, "C–O": 1.23, "C–C": 1.38}, "neighbours": {"C1, C2, C4, C7, C10, C13 and C14": "1 H at 1.08 to 1.09 Å and 2 C at 1.38 to 1.41 Å (C–C–C 119 to 122°)", "C3, C5 and C12": "1 O at 1.23 to 1.36 Å and 2 C at 1.39 to 1.46 Å", "C6, C8 and C11": "3 C at 1.38 to 1.50 Å", "C9": "3 H (2 at 1.09 and 1 at 1.10 Å) and 1 C at 1.50 Å", "H1, H2, H3, H4, H5, H6, H7, H8, H9 and H10": "1 C at 1.08 to 1.10 Å", "O1": "2 C at 1.36 Å (119° apart)", "O2": "1 C at 1.23 Å"}, "lowest_mixture_of_other_formulas": [{"formula": "C", "share_of_atoms": 0.481}, {"formula": "CH4", "space_group": "I-43m", "share_of_atoms": 0.288, "formation_energy_eV_per_atom": -0.258, "structure_is_from": "the Materials Project"}, {"formula": "H2O", "space_group": "R-3", "share_of_atoms": 0.231, "formation_energy_eV_per_atom": -1.067, "structure_is_from": "the Materials Project"}], "energy_above_that_mixture_meV_per_atom": 187}, "structure": {"cell": {"a": 8.108, "b": 8.16, "c": 8.572, "alpha": 93.87, "beta": 116.84, "gamma": 103.92}, "sites": [["C", "2i", 0.1436, 0.2906, 0.1839], ["C", "2i", 0.1727, 0.3577, 0.0516], ["C", "2i", 0.189, 0.1399, 0.2259], ["C", "2i", 0.2042, 0.904, 0.5683], ["C", "2i", 0.2193, 0.9454, 0.4192], ["C", "2i", 0.2457, 0.277, 0.9576], ["C", "2i", 0.2563, 0.7633, 0.6328], ["C", "2i", 0.257, 0.0533, 0.1325], ["C", "2i", 0.2794, 0.3576, 0.8183], ["C", "2i", 0.2857, 0.1251, -0.0007], ["C", "2i", 0.2856, 0.8474, 0.3331], ["C", "2i", 0.3013, 0.8939, 0.1772], ["C", "2i", 0.3233, 0.6633, 0.549], ["C", "2i", 0.3382, 0.7059, 0.4018], ["H", "2i", 0.0895, 0.3538, 0.2578], ["H", "2i", 0.1444, 0.4786, 0.0221], ["H", "2i", 0.1422, 0.3371, 0.6958], ["H", "2i", 0.1527, 0.9833, 0.6311], ["H", "2i", 0.2496, 0.7341, 0.7519], ["H", "2i", 0.3476, 0.0612, 0.9341], ["H", "2i", 0.3739, 0.3043, 0.7859], ["H", "2i", 0.3469, 0.4969, 0.8663], ["H", "2i", 0.3666, 0.5547, 0.6018], ["H", "2i", 0.3919, 0.6323, 0.3357], ["O", "2i", 0.1664, 0.0856, 0.3638], ["O", "2i", 0.3487, 0.8057, 0.0915]], "relaxed_in": "r²SCAN+rVV10", "before_relaxation": {"source": "a measured one from the Crystallography Open Database", "space_group": "P-1", "cell": {"a": 8.268, "b": 8.527, "c": 8.597, "alpha": 92.65, "beta": 116.59, "gamma": 104.04}, "sites": [["C", "2i", 0.1505, 0.2675, 0.1948], ["C", "2i", 0.1748, 0.3344, 0.0625], ["C", "2i", 0.1948, 0.123, 0.2347], ["C", "2i", 0.2034, 0.879, 0.5685], ["C", "2i", 0.2212, 0.9264, 0.423], ["C", "2i", 0.2434, 0.2613, 0.9655], ["C", "2i", 0.2523, 0.7434, 0.6273], ["C", "2i", 0.2604, 0.0446, 0.1403], ["C", "2i", 0.271, 0.341, 0.8225], ["C", "2i", 0.2846, 0.1172, 0.0063], ["C", "2i", 0.2864, 0.8383, 0.3361], ["C", "2i", 0.3034, 0.8902, 0.1823], ["C", "2i", 0.3186, 0.6524, 0.5441], ["C", "2i", 0.3355, 0.6995, 0.4002], ["H", "2i", 0.1046, 0.3187, 0.2574], ["H", "2i", 0.1448, 0.4315, 0.0362], ["H", "2i", 0.1498, 0.3312, 0.724], ["H", "2i", 0.1586, 0.9391, 0.6249], ["H", "2i", 0.241, 0.7114, 0.7248], ["H", "2i", 0.3299, 0.0663, 0.943], ["H", "2i", 0.3401, 0.2873, 0.7847], ["H", "2i", 0.3406, 0.455, 0.8679], ["H", "2i", 0.3514, 0.5599, 0.5855], ["H", "2i", 0.3802, 0.6384, 0.3445], ["O", "2i", 0.171, 0.0645, 0.372], ["O", "2i", 0.3493, 0.81, 0.0957]]}}, "measured": ["Measured at an unlisted temperature: a = 8.268 Å, b = 8.527 Å, c = 8.597 Å, α = 92.65°, β = 116.59° and γ = 104.04° (Vinutha et al., Acta Crystallographica E, 2012; COD 2233773). The relaxed volume is 7.0% smaller. In the measured cell, the relaxed fractional coordinates put every atom but H within 0.24 Å of its measured place, and every H within 0.43 Å. A measured place of H is often rough, above all where it was found with X-rays, which hardly see H and put it too near the atom that it is bonded to."], "notes_on_the_results": {"notes": ["DFT reaches this structure both by itself and after a learned potential has taken the relaxation's first steps. No distortion of lower symmetry was looked for, except any that an order of spins or orbitals brings, so the crystal may be unstable against one.", "Its volume ends 7% smaller than in the measured structure from which it began. The calculation leaves out thermal and zero-point expansion.", "The strongest bonds, judged by their lengths, form separate C₁₄H₁₀O₂ groups, and the shortest contact between those is H–H at 2.29 Å. Between atoms other than H it is C–O at 3.32 Å.", "No moments survive from a start with parallel spins.", "The band gap is direct, at the zone-boundary point k = (0, 0.5, −0.5). Here k is in the reciprocal axes of the conventional cell."]}, "run_times": {"relaxation_and_ground_state": ["The learned potential PET-MAD, first guess at the structure, which DFT may not use (52 atoms): 34 s on 4 vCPUs (AMD EPYC).", "r²SCAN+rVV10 single point, 2 runs (52 atoms, 3×3×3 k-mesh, spin-polarised): 12 s each on 16 vCPUs (AMD EPYC).", "r²SCAN+rVV10 relaxation, 5 runs (52 atoms): from 10 s (3×3×3 k-mesh, 2 steps) to 30 s (3×3×3 k-mesh, 16 steps) on 16 vCPUs (AMD EPYC), summing to 98 s.", "r²SCAN+rVV10 single point with band energies, 3 runs (52 atoms, 3×3×3 k-mesh): from 11 s (bands at 24 k-points) to 30 s (bands at 45 k-points) on 16 vCPUs, summing to 65 s.", "Together these used 52 vCPU-minutes."]}}